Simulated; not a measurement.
{"formula": "CaLaMgAl", "space_group": "F-43m", "property": "relaxed structure and formation energy", "method": {"name": "r²SCAN", "program": "dft", "known_error": "On alloys and other crystals with few anions or none in our tests, it missed measured formation enthalpies by 0.05 eV per atom and volumes by 1.5% on average. Its competing phases and elements may have used any of our builds. Put on one zero, their energies agreed within 0.13 meV per atom in nine of ten, but about one magnetic run in fifty ended in another state."}, "notes": ["A learned potential took the relaxation's first steps, and DFT finished it. No distortion of lower symmetry was looked for, except any that an order of spins or orbitals brings, so the crystal may be unstable against one.", "The hull is built from a list of measured and predicted phases of these elements, in the same method. Most of those were relaxed by a learned potential and then loosely by DFT, which in a few left the potential's cell as it was.", "The states at the Fermi level are averaged over about 0.1 eV.", "Our list of phases has no other structure of this formula, so none was compared."], "values": {"formation_energy_eV_per_atom": -0.244, "energy_above_hull_meV_per_atom": 45, "cohesive_energy_eV_per_atom": 3.07, "band_gap_eV": 0.0, "states_at_fermi_level_per_eV_per_atom": 0.41, "unenhanced_sommerfeld_coefficient_mJ_per_K2_per_mol_of_atoms": 0.98, "density_g_per_cm3": 3.35, "volume_Å3_per_atom": 28.52, "magnetic_order": "none", "dimensions_of_bonding": 3, "is_polar": false, "nearest_neighbours_Å": {"Ca–Al": 3.33, "La–Mg": 3.33}, "neighbours": {"Ca": "4 Al at 3.33 Å, 4 Mg at 3.33 Å and 6 La at 3.85 Å", "La": "4 Mg at 3.33 Å, 4 Al at 3.33 Å and 6 Ca at 3.85 Å", "Mg": "4 La at 3.33 Å and 4 Ca at 3.33 Å", "Al": "4 Ca at 3.33 Å and 4 La at 3.33 Å"}, "shortest_distances_of_other_pairs_Å": {"Mg–Al": 3.85}, "lowest_mixture_of_other_formulas": [{"formula": "CaMg2", "space_group": "P6_3/mmc", "share_of_atoms": 0.375, "formation_energy_eV_per_atom": -0.131, "structure_is_from": "the Materials Project"}, {"formula": "CaLaAl", "space_group": "P6_3/mmc", "share_of_atoms": 0.375, "formation_energy_eV_per_atom": -0.328, "structure_is_from": "OQMD"}, {"formula": "LaAl", "space_group": "Cmcm", "share_of_atoms": 0.25, "formation_energy_eV_per_atom": -0.466, "structure_is_from": "the Materials Project"}], "energy_above_that_mixture_meV_per_atom": 45}, "structure": {"cell": {"a": 7.699}, "sites": [["Ca", "4a", 0, 0, 0], ["La", "4b", 0.5, 0.5, 0.5], ["Mg", "4c", 0.25, 0.25, 0.25], ["Al", "4d", 0.75, 0.75, 0.75]], "relaxed_in": "r²SCAN", "before_relaxation": {"source": "a calculated one from the Alexandria database", "space_group": "F-43m", "cell": {"a": 7.69}, "sites": [["Ca", "4a", 0, 0, 0], ["La", "4b", 0.5, 0.5, 0.5], ["Mg", "4c", 0.25, 0.25, 0.25], ["Al", "4d", 0.75, 0.75, 0.75]]}}, "notes_on_the_results": {"notes": ["The formation energy is relative to fcc Ca, double hcp La, hcp Mg and fcc Al.", "No lower state came from starting with parallel or opposed spins."]}, "run_times": {"relaxation_and_ground_state": ["The learned potential PET-MAD, first guess at the structure, which DFT may not use (4 atoms): 13 s on 4 vCPUs (Intel Xeon).", "r²SCAN single point, 8 runs: from 3 s (4 atoms, 7×7×7 k-mesh, light settings) to 9 s (8 atoms, 256 k-points, spin-polarised, light settings) on 4 vCPUs (AMD EPYC), summing to 43 s.", "r²SCAN relaxation, 2 runs (4 atoms, 4 steps): 4 s (7×7×7 k-mesh) and 9 s (12×12×12 k-mesh) on 4 vCPUs (AMD EPYC).", "r²SCAN single point with band energies (4 atoms, 7×7×7 k-mesh, bands at 72 k-points): 4 s on 4 vCPUs (AMD EPYC).", "Together these used 4.9 vCPU-minutes."]}}